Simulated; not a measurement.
{"formula": "Nb2C", "space_group": "Pnma", "property": "dilute substitutional solute", "of": {"solute": "O", "on_the_site_of": "C"}, "method": {"name": "r²SCAN supercell, relaxed in a fixed cell and corrected for its strain", "program": "dft", "known_error": "In pure non-magnetic metals, plain r²SCAN missed 22 measured heats of solution by 0.13 eV on average and up to 0.5, 32 changes of volume by 0.6 Å³ and up to 3.8, with transition metals' the worst, and 18 bindings with a vacancy by 0.07 eV and up to 0.2, and all three heats at saturation were 0.3 to 0.7 eV too high; no compound was checked."}, "notes": ["One atom of O took the place of one of C in a supercell of 72 atoms that repeats every 10.0 Å, and the atoms were relaxed in the fixed cell."], "values": {"replaces": "C", "heat_of_solution_from_its_element_eV": -4.21, "chemical_potential_of_the_replaced_atom_for_that_heat_from_its_element_eV": -1.77, "heat_of_solution_at_saturation_eV": 0.23, "change_of_volume_Å3_per_solute_atom": -1.9}, "structure": {"cell": {"a": 10.973, "b": 3.093, "c": 4.976}, "sites": [["Nb", "4c", 0.0461, 0.25, 0.246], ["Nb", "4c", 0.2033, 0.25, 0.7348], ["C", "4c", 0.3757, 0.25, 0.4902]], "relaxed_in": "r²SCAN", "starting_structure": "a calculated one from the Materials Project"}, "ground_state": {"method": "r²SCAN", "program": "dft", "energy_above_hull_meV_per_atom": 0, "magnetic_order": "none"}, "notes_on_the_results": {"notes": ["Its heat of solution on C is −4.21 eV, counted from O₂ molecules, so dissolving it gives off heat. That is for the growth of the host that favours the solute most, with a chemical potential, counted from the element at 0 K, of −1.77 eV for C, in equilibrium with elemental Nb. At saturation the heat on C is 0.23 eV, with chemical potentials, counted from the elements at 0 K, of −4.44 eV for O and −1.77 eV for C, in equilibrium with elemental Nb and solid NbO from the Materials Project. The higher the heat at saturation, the less dissolves there. The other elements' sites weren't calculated, and may be cheaper.", "Relaxing moves the nearest atoms: 6 Nb by 0.02 Å outwards on average. The O stays on the site, and as nearest neighbours has 6 Nb at 2.19 to 2.25 Å. By the cell's stress and the host's bulk modulus, each atom of O would shrink the crystal by 1.9 Å³, or 14% of a mean atom's volume. This state has no moments, and no run started with one on the solute.", "No site between the atoms was calculated. The cell was relaxed again after the O had been pushed 0.3 Å off its place, so that no symmetry could hold it. That gained no more than 0.02 eV. A lower form may still have been missed. Zero-point motion and the entropy of vibrations are left out."]}, "run_times": {"this_property": ["Choice of a supercell: 2 s on 16 vCPUs (Intel Xeon).", "r²SCAN single point, 5 runs: from 10 s (12 atoms, 864 k-points) to 2.4 min (72 atoms, 144 k-points) on 16 vCPUs, summing to 4.3 min.", "r²SCAN relaxation in a fixed cell, 3 runs (72 atoms, 3×3×3 k-mesh): from 53 s (4 steps) to 88 s (5 steps) on 16 vCPUs (AMD EPYC), summing to 3.4 min.", "Together these used 2.1 vCPU-hours.", "Its runs, timed or not, include those on the perfect crystal, but not any shared ones behind its elements' energies and its competing phases."]}}